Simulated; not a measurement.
{"formula": "LaIr2GeAs", "space_group": "P4/nmm", "property": "band gap", "method": {"name": "HSE06, without phonons or spin–orbit coupling, but for the values that name the coupling", "program": "dft", "known_error": "In our tests HSE06 closed several narrow gaps, of up to 0.3 eV, and an optical one of 0.75 eV. A zero can also be false where the real crystal has a lower symmetry."}, "values": {"band_gap_eV": 0.0, "band_gap_with_spin_orbit_eV": 0.0}, "structure": {"origin_choice": 2, "cell": {"a": 4.364, "c": 9.859}, "sites": [["La", "2c", 0.25, 0.25, 0.259], ["Ir", "2a", 0.75, 0.25, 0], ["Ir", "2c", 0.25, 0.25, 0.6152], ["Ge", "2c", 0.25, 0.25, 0.8689], ["As", "2b", 0.75, 0.25, 0.5]], "relaxed_in": "r²SCAN", "starting_structure": "a calculated one from the Open Quantum Materials Database"}, "ground_state": {"method": "r²SCAN", "program": "dft", "energy_above_hull_meV_per_atom": 0, "band_gap_eV": 0.0, "band_gap_with_spin_orbit_eV": 0.0, "magnetic_order": "none"}, "notes_on_the_results": {"notes": ["When HSE06 is made self-consistent with spin–orbit coupling, there is still no gap."]}, "run_times": {"this_property": ["HSE06 single point with band energies (10 atoms, 72 k-points, bands at 5 k-points): 23 s on 16 vCPUs (AMD EPYC).", "r²SCAN+SOC single point with band energies (10 atoms, 144 k-points, with a search for the band edges over many further k-points): 27 s on 16 vCPUs (AMD EPYC).", "HSE06+SOC single point with band energies (10 atoms, 72 k-points, bands at 4 k-points): 2.3 min on 32 vCPUs (AMD EPYC).", "Together these used 86 vCPU-minutes."]}}